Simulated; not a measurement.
{"material": "Na(110) on Ga₂O₃(010) (β-gallia structure)", "family": "metal films on ceramics with which they would react", "design": {"metal": "Na(110)", "substrate": "Ga2O3(010)"}, "interface": "Na(110) on Ga₂O₃(010) (β-gallia structure)", "metal_structure": "bcc", "model": "A clean film on a clean face, at 0 K. It is strained to a common cell with at least six of its atoms to a layer, and never to a smaller one or a multiple of that, even where the two lattices match, so it usually meets the face at many different sites. The work of adhesion is the work to part them, or twice the metal's surface energy if that is less. The contact angle follows from it by the Young–Dupré equation.", "method": "r²SCAN+rVV10 with PAW at 450 eV, in the DFT code. The learned potential PET-MAD searched for the face's reconstruction and the film's placing, and DFT relaxed the lowest that it found, with the ceramic's lower half held and the film's outer layers rigid. There is no dipole correction. Each material's crystal and surface energy, and an insulator's band edges, were calculated once beforehand, and aren't among this design's timed runs.", "check_against_measurements": {"summary": "This method failed its check. On 45 pairs that would react, changes in the work of adhesion were 1.3 J/m² from those of liquid drops, mostly read at second hand, where 0.45 was allowed and predicting none gives 0.94. Under half of the large changes had the right sign. The drops' works were divided by 0.78, for temperature. A real drop lies on the products of its reaction, while this film lies on the unreacted crystal. The angle was not scored, and the height and any barrier are unchecked.", "properties": {}}, "warnings": ["A barrier below about 1 eV may be no barrier at all, since r²SCAN's Fermi level stops near its own conduction edge, which lies up to 0.8 eV below HSE06's."], "caution": "Some of these results are doubtful; see the notes after them.", "work_of_adhesion_J_per_m2": 0.53, "work_to_part_J_per_m2": 1.84, "work_to_part_before_sides_relax_J_per_m2": 4.04, "work_to_part_by_PET_MAD_J_per_m2": 1.56, "given_back_as_sides_relax_J_per_m2": {"film": 0.28, "ceramic": 1.92}, "contact_angle_degrees": 0, "metal_surface_energy_J_per_m2": 0.26, "ceramic_surface_energy_mean_of_both_faces_J_per_m2": 2.01, "first_layer_above_highest_ceramic_atom_angstrom": 0.14, "first_layer_to_nearest_ceramic_atom": {"Na–Ga": {"least_angstrom": 2.87, "mean_angstrom": 2.95, "film_atoms": 11, "film_atoms_near_the_least": 11, "near_means_within_angstrom": 0.35}, "Na–O": {"least_angstrom": 2.2, "mean_angstrom": 2.27, "film_atoms": 11, "film_atoms_near_the_least": 11, "near_means_within_angstrom": 0.35}}, "in_the_top_angstrom_of_a_cell_of_the_bare_face": "6 O and 4 Ga", "area_angstrom2": 137.4, "film_principal_strains": [0.0677, -0.0661], "angle_as_laid_between_film_shortest_in_plane_bond_and_face_shortest_repeat_degrees": 34.3, "k_mesh": [4, 1, 1], "electron_barrier_with_HSE06_edges_eV": -0.01, "ceramic_HSE06_gap_on_its_mesh_eV": 4.26, "barrier_range_over_the_middle_atoms_eV": 1.26, "barrier_definition": "The bulk's HSE06 conduction edge, lined up on the electrostatic potential at the slab's middle atoms, less the slab's r²SCAN+rVV10 Fermi level. The range is the span of those atoms' line-ups. That span is between single sites of a thin, relaxed slab, and isn't the mean's error. In 173 test designs the innermost atoms alone moved the mean by at most about 0.25 eV.", "bulk_HSE06_and_r2SCAN_edges_seconds_on_16_CPUs": 66, "crystals": ["Ga₂O₃ is indexed in C2/m, with a = 12.210 Å, b = 3.032 Å, c = 5.794 Å, β = 103.8°, as DFT relaxed it."], "structure_relaxed_by_PET_MAD": {"cell_angstrom": [[-1.368, 5.63, 0.0], [-23.037, -5.63, 0.0], [0.0, 0.0, 29.66]], "elements": ["Ga", "Ga", "Ga", "Ga", "Ga", "Ga", "Ga", "Ga", "O", "O", "O", "O", "O", "O", "O", "O", "O", "O", "O", "O", "Ga", "Ga", "Ga", "Ga", "Ga", "Ga", "Ga", "Ga", "O", "O", "O", "O", "O", "O", "O", "O", "O", "O", "O", "O", "Ga", "Ga", "Ga", "Ga", "Ga", "Ga", "Ga", "Ga", "O", "O", "O", "O", "O", "O", "O", "O", "O", "O", "O", "O", "Ga", "Ga", "Ga", "Ga", "Ga", "Ga", "Ga", "Ga", "O", "O", "O", "O", "O", "O", "O", "O", "O", "O", "O", "O", "Ga", "Ga", "Ga", "Ga", "Ga", "Ga", "Ga", "Ga", "O", "O", "O", "O", "O", "O", "O", "O", "O", "O", "O", "O", "Ga", "Ga", "Ga", "Ga", "Ga", "Ga", "Ga", "Ga", "O", "O", "O", "O", "O", "O", "O", "O", "O", "O", "O", "O", "Na", "Na", "Na", "Na", "Na", "Na", "Na", "Na", "Na", "Na", "Na", "Na", "Na", "Na", "Na", "Na", "Na", "Na", "Na", "Na", "Na", "Na", "Na", "Na", "Na", "Na", "Na", "Na", "Na", "Na", "Na", "Na", "Na", "Na", "Na", "Na", "Na", "Na", "Na", "Na", "Na", "Na", "Na", "Na"], "positions_angstrom": [[-5.7, 4.509, 5.843], [-16.534, -1.121, 5.843], [-7.867, 1.117, 5.842], [-18.702, -4.513, 5.842], [-2.08, 0.945, 5.85], [-14.282, 0.945, 5.85], [-10.122, -0.947, 5.85], [-22.324, -0.947, 5.85], [-4.823, 3.044, 5.566], [-15.657, -2.587, 5.566], [-8.747, 2.581, 5.566], [-19.581, -3.049, 5.566], [-24.006, -1.414, 5.524], [-11.804, -1.414, 5.524], [-12.6, 1.412, 5.524], [-0.398, 1.412, 5.524], [-8.323, -0.578, 5.501], [-20.525, -0.578, 5.501], [-3.879, 0.574, 5.5], [-16.081, 0.574, 5.5], [-11.604, 1.645, 7.02], [-22.439, -3.985, 7.02], [-1.965, 3.984, 7.02], [-12.8, -1.646, 7.02], [-8.916, 3.665, 7.067], [-19.751, -1.966, 7.067], [-4.653, 1.963, 7.068], [-15.488, -3.667, 7.068], [-10.246, 0.399, 7.186], [-22.448, 0.399, 7.186], [-1.957, -0.401, 7.186], [-14.159, -0.401, 7.186], [-6.508, 1.296, 7.074], [-18.71, 1.296, 7.074], [-5.693, -1.298, 7.073], [-17.896, -1.298, 7.073], [-2.647, 2.23, 7.177], [-14.849, 2.23, 7.177], [-9.554, -2.232, 7.177], [-21.756, -2.232, 7.177], [-4.714, -1.15, 8.649], [-16.916, -1.15, 8.649], [-7.489, 1.15, 8.649], [-19.691, 1.15, 8.649], [-2.152, 0.874, 8.649], [-14.354, 0.874, 8.649], [-10.05, -0.874, 8.649], [-22.253, -0.874, 8.649], [-4.843, 3.133, 8.649], [-15.678, -2.498, 8.649], [-8.727, 2.498, 8.649], [-19.561, -3.133, 8.649], [-1.057, 4.171, 8.649], [-11.892, -1.46, 8.649], [-12.513, 1.46, 8.649], [-23.347, -4.171, 8.649], [-8.061, -0.622, 8.649], [-20.263, -0.622, 8.649], [-4.141, 0.622, 8.649], [-16.343, 0.622, 8.649], [-11.529, 1.777, 10.145], [-22.385, -3.869, 10.165], [-2.042, 3.852, 10.142], [-12.857, -1.762, 10.163], [-8.966, 3.678, 10.076], [-19.808, -1.948, 10.079], [-4.603, 1.953, 10.075], [-15.43, -3.685, 10.078], [-10.292, 0.414, 10.162], [-22.46, 0.441, 10.135], [-1.909, -0.415, 10.163], [-14.146, -0.44, 10.134], [-6.451, 1.32, 10.218], [-18.646, 1.321, 10.189], [-5.749, -1.323, 10.217], [-17.959, -1.324, 10.188], [-2.665, 2.118, 10.205], [-14.852, 2.116, 10.228], [-9.536, -2.118, 10.208], [-21.752, -2.118, 10.228], [-4.806, -1.214, 11.818], [-16.998, -1.21, 11.751], [-7.393, 1.209, 11.82], [-19.606, 1.206, 11.754], [-1.915, 0.442, 11.806], [-14.193, 0.525, 11.709], [-10.286, -0.449, 11.8], [-22.41, -0.523, 11.708], [-4.859, 3.132, 11.613], [-15.732, -2.536, 11.628], [-8.707, 2.495, 11.614], [-19.502, -3.096, 11.632], [-1.028, 4.148, 11.683], [-11.912, -1.482, 11.744], [-12.529, 1.469, 11.69], [-23.322, -4.162, 11.75], [-8.269, -0.46, 11.881], [-20.389, -0.503, 11.803], [-3.93, 0.451, 11.88], [-16.213, 0.498, 11.797], [-11.82, 1.897, 13.409], [-22.417, -3.74, 13.436], [-1.735, 3.718, 13.396], [-12.804, -1.89, 13.432], [-9.002, 3.752, 12.945], [-19.669, -1.803, 12.97], [-4.561, 1.873, 12.94], [-15.559, -3.832, 12.962], [-10.61, 0.407, 13.456], [-22.613, 0.383, 13.365], [-1.586, -0.436, 13.451], [-13.984, -0.389, 13.362], [-6.322, 1.408, 13.346], [-18.688, 1.366, 13.369], [-5.87, -1.423, 13.345], [-17.905, -1.372, 13.37], [-3.119, 2.399, 13.905], [-15.575, 2.441, 13.99], [-9.048, -2.432, 13.933], [-21.006, -2.448, 14.012], [-18.293, 0.001, 15.189], [-20.934, 1.488, 14.577], [-22.469, -1.13, 15.11], [-26.091, 1.198, 15.095], [-26.9, -1.578, 15.281], [-30.468, -0.002, 15.096], [-29.835, -2.827, 15.049], [-34.086, 1.539, 15.286], [-34.902, -1.226, 15.099], [-38.542, 1.127, 15.116], [-17.03, 4.137, 14.556], [-16.109, 0.294, 18.317], [-18.943, 2.793, 17.998], [-20.424, -0.332, 18.32], [-23.23, 2.072, 17.96], [-24.761, -0.955, 18.33], [-27.782, 1.637, 18.194], [-29.036, -1.352, 18.359], [-31.894, 1.313, 18.359], [-33.134, -1.667, 18.18], [-36.167, 0.924, 18.334], [-37.715, -2.096, 17.967], [-18.255, -0.028, 21.184], [-21.095, 2.532, 21.184], [-22.568, -0.539, 21.184], [-25.408, 2.02, 21.184], [-26.88, -1.051, 21.184], [-29.721, 1.508, 21.184], [-31.193, -1.563, 21.184], [-34.034, 0.996, 21.184], [-35.506, -2.075, 21.184], [-38.346, 0.484, 21.184], [-16.782, 3.044, 21.184], [-16.098, 0.228, 24.16], [-18.939, 2.788, 24.16], [-20.411, -0.283, 24.16], [-23.252, 2.276, 24.16], [-24.724, -0.795, 24.16], [-27.564, 1.764, 24.16], [-29.037, -1.307, 24.16], [-31.877, 1.252, 24.16], [-33.35, -1.819, 24.16], [-36.19, 0.74, 24.16], [-37.662, -2.331, 24.16]]}, "structure_relaxed_by_DFT": {"cell_angstrom": [[-1.368, 5.63, 0.0], [-23.037, -5.63, 0.0], [0.0, 0.0, 29.66]], "elements": ["Ga", "Ga", "Ga", "Ga", "Ga", "Ga", "Ga", "Ga", "O", "O", "O", "O", "O", "O", "O", "O", "O", "O", "O", "O", "Ga", "Ga", "Ga", "Ga", "Ga", "Ga", "Ga", "Ga", "O", "O", "O", "O", "O", "O", "O", "O", "O", "O", "O", "O", "Ga", "Ga", "Ga", "Ga", "Ga", "Ga", "Ga", "Ga", "O", "O", "O", "O", "O", "O", "O", "O", "O", "O", "O", "O", "Ga", "Ga", "Ga", "Ga", "Ga", "Ga", "Ga", "Ga", "O", "O", "O", "O", "O", "O", "O", "O", "O", "O", "O", "O", "Ga", "Ga", "Ga", "Ga", "Ga", "Ga", "Ga", "Ga", "O", "O", "O", "O", "O", "O", "O", "O", "O", "O", "O", "O", "Ga", "Ga", "Ga", "Ga", "Ga", "Ga", "Ga", "Ga", "O", "O", "O", "O", "O", "O", "O", "O", "O", "O", "O", "O", "Na", "Na", "Na", "Na", "Na", "Na", "Na", "Na", "Na", "Na", "Na", "Na", "Na", "Na", "Na", "Na", "Na", "Na", "Na", "Na", "Na", "Na", "Na", "Na", "Na", "Na", "Na", "Na", "Na", "Na", "Na", "Na", "Na", "Na", "Na", "Na", "Na", "Na", "Na", "Na", "Na", "Na", "Na", "Na"], "positions_angstrom": [[-5.7, 4.509, 5.843], [-16.534, -1.121, 5.843], [-7.867, 1.117, 5.842], [-18.702, -4.513, 5.842], [-2.08, 0.945, 5.85], [-14.282, 0.945, 5.85], [-10.122, -0.947, 5.85], [-22.324, -0.947, 5.85], [-4.823, 3.044, 5.566], [-15.657, -2.587, 5.566], [-8.747, 2.581, 5.566], [-19.581, -3.049, 5.566], [-24.006, -1.414, 5.524], [-11.804, -1.414, 5.524], [-12.6, 1.412, 5.524], [-0.398, 1.412, 5.524], [-8.323, -0.578, 5.501], [-20.525, -0.578, 5.501], [-3.879, 0.574, 5.5], [-16.081, 0.574, 5.5], [-11.604, 1.645, 7.02], [-22.439, -3.985, 7.02], [-1.965, 3.984, 7.02], [-12.8, -1.646, 7.02], [-8.916, 3.665, 7.067], [-19.751, -1.966, 7.067], [-4.653, 1.963, 7.068], [-15.488, -3.667, 7.068], [-10.246, 0.399, 7.186], [-22.448, 0.399, 7.186], [-1.957, -0.401, 7.186], [-14.159, -0.401, 7.186], [-6.508, 1.296, 7.074], [-18.71, 1.296, 7.074], [-5.693, -1.298, 7.073], [-17.896, -1.298, 7.073], [-2.647, 2.23, 7.177], [-14.849, 2.23, 7.177], [-9.554, -2.232, 7.177], [-21.756, -2.232, 7.177], [-4.714, -1.15, 8.649], [-16.916, -1.15, 8.649], [-7.489, 1.15, 8.649], [-19.691, 1.15, 8.649], [-2.152, 0.874, 8.649], [-14.354, 0.874, 8.649], [-10.05, -0.874, 8.649], [-22.253, -0.874, 8.649], [-4.843, 3.133, 8.649], [-15.678, -2.498, 8.649], [-8.727, 2.498, 8.649], [-19.561, -3.133, 8.649], [-1.057, 4.171, 8.649], [-11.892, -1.46, 8.649], [-12.513, 1.46, 8.649], [-23.347, -4.171, 8.649], [-8.061, -0.622, 8.649], [-20.263, -0.622, 8.649], [-4.141, 0.622, 8.649], [-16.343, 0.622, 8.649], [-11.558, 1.666, 10.207], [-22.344, -3.875, 10.184], [-2.012, 3.967, 10.208], [-12.895, -1.752, 10.183], [-8.945, 3.692, 10.138], [-19.779, -1.927, 10.089], [-4.627, 1.941, 10.14], [-15.46, -3.701, 10.09], [-10.257, 0.357, 10.141], [-22.432, 0.433, 10.092], [-1.947, -0.356, 10.142], [-14.175, -0.43, 10.093], [-6.502, 1.362, 10.198], [-18.665, 1.33, 10.164], [-5.701, -1.36, 10.198], [-17.943, -1.327, 10.163], [-2.607, 2.187, 10.228], [-14.841, 2.106, 10.198], [-9.597, -2.185, 10.223], [-21.766, -2.103, 10.198], [-4.636, -1.126, 11.707], [-16.979, -1.15, 11.729], [-7.57, 1.13, 11.705], [-19.628, 1.156, 11.731], [-1.95, 0.862, 11.572], [-14.296, 0.632, 11.621], [-10.254, -0.854, 11.574], [-22.31, -0.624, 11.624], [-4.806, 3.117, 11.704], [-15.736, -2.481, 11.571], [-8.767, 2.518, 11.702], [-19.504, -3.144, 11.572], [-1.056, 4.335, 11.735], [-12.0, -1.573, 11.767], [-12.514, 1.302, 11.734], [-23.24, -4.052, 11.766], [-8.056, -0.666, 11.674], [-20.263, -0.61, 11.664], [-4.152, 0.67, 11.676], [-16.345, 0.616, 11.664], [-11.748, 1.06, 13.531], [-22.219, -4.03, 13.684], [-1.824, 4.582, 13.529], [-13.019, -1.592, 13.678], [-8.636, 3.866, 13.032], [-19.616, -1.878, 12.945], [-4.942, 1.769, 13.032], [-15.623, -3.746, 12.945], [-10.196, -0.007, 13.192], [-22.28, 0.25, 13.256], [-2.011, 0.012, 13.19], [-14.325, -0.238, 13.256], [-6.742, 1.316, 13.324], [-18.729, 1.364, 13.33], [-5.468, -1.313, 13.325], [-17.877, -1.357, 13.329], [-4.382, 2.043, 14.715], [-15.73, 2.561, 14.025], [-7.838, -2.041, 14.708], [-20.872, -2.55, 14.03], [-18.304, 0.003, 15.154], [-20.791, 1.481, 14.705], [-22.37, -1.254, 15.026], [-26.408, 1.775, 14.685], [-27.507, -1.259, 14.629], [-30.501, 0.006, 15.096], [-29.823, -2.812, 15.106], [-33.493, 1.251, 14.623], [-34.609, -1.767, 14.684], [-38.64, 1.265, 15.027], [-17.181, 4.162, 14.698], [-16.176, 0.372, 18.108], [-18.984, 2.821, 17.891], [-20.424, -0.365, 18.109], [-23.216, 2.034, 17.653], [-24.98, -0.942, 17.832], [-28.484, 1.885, 17.007], [-29.047, -1.17, 18.292], [-31.971, 1.19, 18.291], [-32.546, -1.867, 16.995], [-36.027, 0.963, 17.819], [-37.754, -2.024, 17.652], [-18.306, 0.016, 20.842], [-21.146, 2.576, 20.842], [-22.619, -0.495, 20.842], [-25.459, 2.064, 20.842], [-26.932, -1.007, 20.842], [-29.772, 1.552, 20.842], [-31.244, -1.519, 20.842], [-34.085, 1.04, 20.842], [-35.557, -2.031, 20.842], [-38.398, 0.528, 20.842], [-16.834, 3.088, 20.842], [-16.15, 0.272, 23.818], [-18.99, 2.832, 23.818], [-20.462, -0.239, 23.818], [-23.303, 2.32, 23.818], [-24.775, -0.751, 23.818], [-27.616, 1.808, 23.818], [-29.088, -1.263, 23.818], [-31.928, 1.296, 23.818], [-33.401, -1.775, 23.818], [-36.241, 0.784, 23.818], [-37.714, -2.287, 23.818]]}, "work_of_adhesion_is_capped": "The calculated work to part is larger than the metal's own work of cohesion, so the work of adhesion is the latter. The work to part is the interface's, and a margin of under about 0.1 J/m² doesn't settle which would break first.", "notes_on_the_results": {"known_limit": "The size of a negative barrier is unsure. Such a value says only that this method finds no barrier, with r²SCAN+rVV10's Fermi level above even HSE06's bulk conduction edge. Electrons can then enter the ceramic and bend its bands over 1 to 3 nm, so the value depends on the depth at which it's read, which here is the middle of a thin slab. On TiO₂ and titanates, and less so on NaTaO₃ and WO₃, a negative value may come more from the line-up than from bending, as it depends on which atoms place the edge. Which atoms place the edge correctly wasn't established.", "warnings": ["The first layer's atoms have moved sideways against one another by 1.1 Å in rms, so that layer has turned or rearranged under the rest of the film, and the results are for that structure. In PET-MAD this placing takes 1.56 J/m² to part, against a median of 1.65 for all 16.", "The ceramic's top, from which the height is taken, is at its highest O, and 1.42 Å above the bare face's. Of the atoms in its outer 1 Å, 4 of 12 O have risen by 0.73 to 1.43 Å and 6 of 8 Ga have risen by 0.10 to 0.73 Å. The rest have kept their heights within 0.1 Å.", "Relaxed from where they part, the two sides would give 1.90 J/m². The work to part is less, since a side lies lower when it's relaxed as it was first made.", "By PET-MAD's energies of known phases, these two would react, by 0.31 eV an atom. This is their contact before any new phase has grown."]}, "run_times": ["search of a film's placings with PET-MAD (164 atoms): 213 s on 16 vCPUs (AMD EPYC).", "r²SCAN+rVV10 relaxation of a slab, 7 runs (44 to 164 atoms): 32 to 2,348 s each on 16 vCPUs (Intel Xeon).", "r²SCAN+rVV10 levels of a slab (164 atoms): 138 s on 16 vCPUs (Intel Xeon)."]}